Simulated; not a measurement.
{"formula": "C14H14N12O6Zn", "space_group": "P-1", "property": "point defect", "of": {"defect": "S on O's site", "site": ["O", "2i", 0.0553, 0.7741, 0.0635]}, "method": {"name": "r²SCAN+rVV10 supercell at one k-point, searched from several starting structures in PBEsol, relaxed in VASP, given its energies by single points in our DFT code, corrected for its size, and set against HSE06's band edges", "program": "VASP 6.6.1 for the supercells' structures, with our DFT code for their energies, our DFT code for the band edges and the permittivity, and pydefect 0.10.1 for the correction", "known_error": "This sort of defect wasn't checked systematically, but donors' levels deeper than 0.1 eV were 0.4 eV from measured ones on average, and anion vacancies' 0.6 eV; formation energies were 0.5 eV off for Schottky and Frenkel pairs, nearly all in halides, and a like calculation of neutral oxygen vacancies was 0.8 eV off. All those tests but the oxygen vacancies' had VASP's energies for the supercells, and not our DFT code's. The cells weren't relaxed again in our DFT code, which would usually change the energies only slightly. A capture's relaxation and emission peak are more sensitive to that."}, "notes": ["Charges from +2 to −2 were calculated, in a supercell of 141 atoms whose images lie 11.2 Å apart. There, at one mean-value k-point, away from Γ, VASP relaxed 16 defect structures with PBEsol, and then, with r²SCAN+rVV10, the best at each charge that the defect held. A relaxation stops, often at its first step in the second functional, once it is predicted to gain under 4 meV more in the first or 8 meV in the second, and that gain is counted. One that runs out of steps may have up to 50 meV left. The size correction (after Kumagai and Oba) uses a static permittivity of 3.0 to 4.7 by axis. Of three sites it is on the one that is lowest at a charge of 0, by 0.22 and 0.37 eV in PBEsol. Its other charges were started only there, and on another site its levels may differ.", "The remaining notes are on the crystal's structure and ground state.", "The gap in r²SCAN+rVV10 is typically 20 to 30% too narrow, by our tests."], "caution": "Some of these results are doubtful; see the notes after them.", "values": {"host_band_gap_eV": 4.14, "stable_charges": [1, 0], "transition_levels": [{"charges": "+1/0", "above_valence_band_eV": 0.53, "below_conduction_band_eV": 3.61}], "formation_energy_with_fermi_level_at_valence_band_top_eV": {"+1": 0.8, "0": 1.32}, "formation_energy_with_fermi_level_in_mid_gap_eV": 1.32, "growth_for_these_energies": {"chemical_potentials_from_elements_at_0_K_eV": {"S": -0.7, "O": -2.29}, "in_equilibrium_with": ["the phases into which the crystal would decompose, in its place", "elemental C", "solid C₃H₆N₆", "solid ZnCO₃ from the Materials Project", "solid NH₄CH₂O₂N from the Materials Project", "solid ZnS from the Materials Project"]}, "unpaired_electrons": {"+1": 1, "0": 0}, "capture_of_a_carrier": {"charge_before": 1, "captures": "electron", "zero_phonon_line_eV": 3.61, "relaxation_energy_eV": null, "mean_phonon_energy_meV": null, "huang_rhys_factor": null, "classical_barrier_to_nonradiative_capture_eV": null, "emission_peak_if_radiative_eV": null, "emission_width_at_300_K_eV": null}}, "structure": {"cell": {"a": 7.336, "b": 7.934, "c": 8.598, "alpha": 90.79, "beta": 95.72, "gamma": 115.65}, "sites": [["Zn", "1a", 0, 0, 0], ["C", "2i", 0.1553, 0.2563, 0.4936], ["C", "2i", 0.1636, 0.8841, 0.7275], ["C", "2i", 0.1699, 0.7959, 0.5887], ["C", "2i", 0.1616, 0.164, 0.3561], ["C", "2i", 0.1993, 0.5989, 0.1982], ["C", "2i", 0.2153, 0.7873, 0.1438], ["C", "2i", 0.3308, 0.3354, 0.6133], ["O", "2i", 0.0553, 0.7741, 0.0635], ["O", "2i", 0.3107, 0.1684, 0.0032], ["O", "2i", 0.3739, 0.9328, 0.1838], ["N", "2i", 0.0106, 0.723, 0.4793], ["N", "2i", 0.0029, 0.0973, 0.245], ["N", "2i", 0.3517, 0.4566, 0.7333], ["N", "2i", 0.3931, 0.6037, 0.2583], ["N", "2i", 0.4735, 0.5074, 0.1868], ["N", "2i", 0.491, 0.2967, 0.6158], ["H", "2i", 0.0993, 0.5625, 0.2908], ["H", "2i", 0.1335, 0.4911, 0.1021], ["H", "2i", 0.2944, 0.9428, 0.8153], ["H", "2i", 0.2948, 0.1446, 0.3349], ["H", "2i", 0.3067, 0.7837, 0.5658], ["H", "2i", 0.359, 0.2957, 1.0497], ["H", "2i", 0.3649, 0.1005, 0.0764]], "relaxed_in": "r²SCAN+rVV10", "starting_structure": "a measured one from the Crystallography Open Database"}, "ground_state": {"method": "r²SCAN+rVV10", "program": "our DFT code", "energy_above_hull_meV_per_atom": 254, "magnetic_order": "none"}, "notes_on_the_results": {"notes": ["Aligned by the mean electrostatic potential, HSE06's valence-band top lies 0.68 eV below r²SCAN+rVV10's, and its conduction-band bottom 0.49 eV above r²SCAN+rVV10's, whose gap is 2.98 eV with the supercell's settings. Unless it is said below, a deep level stays put while those edges move, so its depth changes by that edge's shift.", "The formation energies and levels are from single points in our DFT code with r²SCAN+rVV10, at the same k-point, on the structures that VASP relaxed: the perfect cell's and the defect's at charges of +2, +1 and 0. The elements' energies are our DFT code's too, as the chemical potentials are. The structures, the spins, the orbitals that decide which states count and the relaxation that follows a capture are VASP's. So are r²SCAN's own gap and band edges above, and the energy by which the perfect crystal traps a carrier, which therefore compares only roughly with the energies here.", "At a charge of 0, it has 1 C at 1.70 Å, where O had 1 C at 1.26 Å, and lies 0.5 Å off the site. At a charge of +1, with one unpaired electron and 48% of the atoms' spin on one S, it has 1 C at 1.72 Å, where O had 1 C at 1.26 Å, and lies 0.6 Å off the site.", "By these energies the crystal can't form from H₂, N₂ and O₂ at 1000 K and 1 bar (−0.71 eV for H, −1.03 eV for N and −1.10 eV for O), so, of the growths that its competing phases allow, the one that needs the least of those gases is taken, whether or not it is the best. These energies put the crystal 250 meV per atom above its competing phases of other formulas, so it is taken as level with them, which narrows the chemical potentials' range or fixes them.", "At a charge of +1 the defect can capture an electron from the conduction-band bottom, which frees 3.61 eV. The energy that the atoms then give to phonons is too sensitive to the small forces that were left on the initial structure, so it isn't given, and nor is what follows from it. Any error in HSE06's gap passes into these energies. The electron is taken from its band's edge, though by this method it first traps itself in this crystal, by 0.48 eV, which would lower the zero-phonon line by as much.", "With the Fermi level at the valence-band top, the formation energy is 2.48 eV at a charge of +2. By these runs that charge is never stable, and in a larger cell the defect may not keep it.", "No growth is in equilibrium with so unstable a crystal. Its own atoms' chemical potentials are on average 0.25 eV higher than those that are used, and one element's may be many times that, which would shift the formation energies, but not the levels. The supercell's shape and volume were held, and the strain around this S reaches its images, so the formation energies may be too high or too low.", "The level (+1/0) lies inside r²SCAN's own valence band, and would leave the gap if it moved with that edge to HSE06's. By this method, the last hole at a charge of +1 is bound hardly more deeply, if at all, than one that traps itself in the perfect crystal, which gains 0.51 eV with its self-interaction avoided. So it may belong or pass to the host, and that charge may not be stable. An electron that might trap itself beside it wasn't sought. Only the nearest neighbours are listed, so longer bonds may be left out. HSE06 often makes so wide a gap too narrow, by a few tenths of an eV or, in the widest, by over 2 eV, so levels may lie further from one edge or both than is given, and one just inside the true gap may be missed. The edges' error also passes into the formation energies of charged states, and of those with a shallow or localised carrier.", "The remaining notes are on the crystal's structure and ground state.", "Its volume ends 7% smaller than in the measured structure from which it began. The calculation leaves out thermal and zero-point expansion."]}, "run_times": {"this_property": ["Our DFT code, r²SCAN single point, 2 runs (47 atoms): 8 s (3×3×3 k-mesh) and 25 s (100 k-points) on 16 vCPUs (AMD EPYC).", "Our DFT code, r²SCAN single point with band energies, 3 runs (47 atoms, 3×3×3 k-mesh): from 10 s (bands at 15 k-points) to 32 s (bands at 108 k-points) on 16 vCPUs (AMD EPYC), summing to 63 s.", "Our DFT code, HSE06 single point with band energies (47 atoms, 18 k-points, bands at 4 k-points): 4.7 min on 16 vCPUs (Intel Xeon).", "Our DFT code, r²SCAN single point with band energies (47 atoms, 48 k-points, bands at 4 k-points): 6 s on 16 vCPUs (AMD EPYC).", "Our DFT code, r²SCAN DFPT Γ-point phonons, permittivity and Born charges with their ground state (47 atoms, 3×3×3 k-mesh, further k-points of its own for the field's response): 2.8 min on 16 vCPUs (Intel Xeon).", "pydefect, finite-size charge corrections, 14 runs: 2 to 3 s each on 4 vCPUs, summing to 35 s.", "Our DFT code, r²SCAN+rVV10 single point, 4 runs (141 atoms, 1 k-point): from 71 s to 2.2 min (spin-polarised, charged cell) on 4 vCPUs (Intel Xeon), summing to 6.0 min.", "Our DFT code, r²SCAN+rVV10 single point with band energies (47 atoms, 48 k-points, bands at 4 k-points): 73 s on 4 vCPUs (Intel Xeon).", "Its runs, timed or not, include those on the perfect crystal, and any on an element, but not those behind its hull of competing phases."]}}